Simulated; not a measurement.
{"formula": "La4CoCu3", "space_group": "Pmm2", "property": "relaxed structure and formation energy", "method": {"name": "r²SCAN", "program": "dft", "known_error": "On magnetic metals in our tests, it missed measured formation enthalpies by 0.08 eV per atom and volumes by 2% on average. Its competing phases and elements may have used one too. Put on one zero, their energies agreed within 0.13 meV per atom in nine of ten, but about one magnetic run in fifty ended in another state."}, "notes": ["A learned potential took the relaxation's first steps, and DFT finished it. No distortion of lower symmetry was looked for, except any that an order of spins or orbitals brings, so the crystal may be unstable against one.", "The hull is built from a list of measured and predicted phases of these elements, in the same method. Most of those were relaxed by a learned potential and then loosely by DFT, which in a few left the potential's cell as it was.", "In our tests the cohesive energies of 22 transition metals missed by 0.4 eV per atom on average, and a compound carries its elements' errors in proportion.", "The states at the Fermi level are averaged over about 0.1 eV.", "A label such as La1 counts that element's sites, in the structure's order.", "The formation energy is relative to double hcp La, ferromagnetic fcc Co (lower in r²SCAN than its usual form) and fcc Cu.", "Our list of phases has no other structure of this formula, so none was compared.", "r²SCAN puts the magnetic metals Cr, Fe and Co too low in energy beside many of their compounds, so one that has been made can seem unstable, most of all where that element is among its competing phases. In our tests, the formation energies of CoSb, Co₂P, Zr₂Co, HfCo₂, FeGe, FeSi and Cr₃Si lay about 0.1 to 0.2 eV per atom above measured ones, but those of Pt's alloys with Cr or Fe (CrPt₃, FePt, FePt₃ and Fe₃Pt) lay about as far below.", "r²SCAN can give a metal moments that are too large, or that the real one lacks, and can choose the wrong order."], "values": {"formation_energy_eV_per_atom": -0.084, "energy_above_hull_meV_per_atom": 55, "cohesive_energy_eV_per_atom": 4.1, "band_gap_eV": 0.0, "states_at_fermi_level_per_eV_per_atom": 0.82, "unenhanced_sommerfeld_coefficient_mJ_per_K2_per_mol_of_atoms": 1.93, "density_g_per_cm3": 6.83, "volume_Å3_per_atom": 24.47, "magnetic_order": "ferrimagnetic", "kind_of_order_is_decided_in_this_method": true, "net_moment_μB_per_formula_unit": 0.35, "dimensions_of_bonding": 3, "is_polar": true, "nearest_neighbours_Å": {"Cu–Cu": 2.66, "Co–Cu": 2.77, "La–Co": 2.93, "La–Cu": 2.95}, "neighbours": {"La1": "1 Co at 2.93 Å, 6 Cu (2 at 3.00 and 4 at 3.16 Å) and 8 La (4 at 3.78, 2 at 3.89 and 2 at 3.93 Å)", "La2": "7 Cu (2 at 2.96, 4 at 3.15 and 1 at 3.22 Å) and 8 La (2 at 3.89 and 6 at 3.93 Å)", "La3": "2 Co at 2.99 Å, 5 Cu (4 at 3.11 and 1 at 3.38 Å) and 8 La (2 at 3.71 and 6 at 3.93 Å)", "La4": "3 Cu (2 at 2.95 and 1 at 3.20 Å), 4 Co at 3.10 Å and 8 La (2 at 3.71, 4 at 3.78 and 2 at 3.93 Å)", "Co": "2 Cu at 2.77 Å and 7 La (1 at 2.93, 2 at 2.99 and 4 at 3.10 Å)", "Cu1": "2 Co at 2.77 Å and 7 La (2 at 2.95, 4 at 3.11 and 1 at 3.22 Å)", "Cu2 and Cu3": "2 Cu at 2.66 Å (119° apart) and 7 La at 2.96 to 3.38 Å"}, "shortest_distances_of_other_pairs_Å": {"Co–Co": 3.93}, "lowest_mixture_of_other_formulas": [{"formula": "LaCu", "space_group": "Pnma", "share_of_atoms": 0.75, "formation_energy_eV_per_atom": -0.162, "structure_is_from": "the Materials Project"}, {"formula": "LaCo", "space_group": "P6_3/mmc", "share_of_atoms": 0.25, "formation_energy_eV_per_atom": -0.07, "structure_is_from": "our own calculations"}], "energy_above_that_mixture_meV_per_atom": 55}, "structure": {"cell": {"a": 3.929, "b": 4.6, "c": 10.832}, "sites": [["La", "1a", 0, 0, 0], ["La", "1b", 0, 0.5, 0.29], ["La", "1c", 0.5, 0, 0.5214], ["La", "1d", 0.5, 0.5, 0.7904], ["Co", "1a", 0, 0, 0.7297], ["Cu", "1b", 0, 0.5, 0.5874], ["Cu", "1c", 0.5, 0, 0.2098], ["Cu", "1d", 0.5, 0.5, 0.0859]], "relaxed_in": "r²SCAN", "before_relaxation": {"source": "a calculated one from the Alexandria database", "space_group": "Pmm2", "cell": {"a": 3.992, "b": 4.549, "c": 10.708}, "sites": [["La", "1a", 0, 0, 0], ["La", "1b", 0, 0.5, 0.2983], ["La", "1c", 0.5, 0, 0.5386], ["La", "1d", 0.5, 0.5, 0.7997], ["Co", "1a", 0, 0, 0.7376], ["Cu", "1b", 0, 0.5, 0.5959], ["Cu", "1c", 0.5, 0, 0.2192], ["Cu", "1d", 0.5, 0.5, 0.0904]]}}, "notes_on_the_results": {"notes": ["Against the structure on which the magnetic orders were first compared, the lowest one's relaxation shifts atoms by up to 0.07 Å."]}, "run_times": {"relaxation_and_ground_state": ["The learned potential PET-OMat, first guess at the structure, which DFT may not use (8 atoms): 10 s on 4 vCPUs (AMD EPYC).", "r²SCAN single point, 8 runs (8 atoms): from 20 s (240 k-points, light settings) to 1.8 min (252 k-points, spin-polarised, light settings) on 4 vCPUs (AMD EPYC), summing to 8.5 min.", "r²SCAN single point, 13 runs (spin-polarised): from 51 s (16 atoms, 126 k-points, light settings) to 3.1 min (16 atoms, 240 k-points) on 16 vCPUs (AMD EPYC), summing to 19 min.", "r²SCAN relaxation, 3 runs (spin-polarised): from 77 s (8 atoms, 210 k-points, 8 steps) to 3.8 min (16 atoms, 96 k-points, 6 steps) on 16 vCPUs (AMD EPYC), summing to 8.4 min.", "r²SCAN single point with band energies (16 atoms, 240 k-points, bands at 135 k-points, spin-polarised): 4.2 min on 16 vCPUs (AMD EPYC).", "Together these used 9.1 vCPU-hours."]}}